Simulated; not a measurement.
{"formula": "CsKTlSb", "space_group": "Amm2", "property": "Bader charges", "method": {"name": "r²SCAN+rVV10, with Bader's analysis of the density", "program": "our DFT code", "known_error": "In our tests on over 100 crystals, our DFT code's and VASP's mean charges of an element differed by 0.01 e in the median, and by about 0.3 e at most, in perchlorates, where our DFT code's match a calculation with all the electrons."}, "notes": ["A Bader charge is not an oxidation state: in a salt it's usually smaller, and in an alloy it also counts how the atoms share the space.", "Our own script averages the atoms' charges, and gives any maximum of the density on a bond between two like atoms of a non-metal or metalloid to those atoms.", "The values leave out spin–orbit coupling.", "The remaining notes are on the crystal's structure and ground state.", "With spin–orbit coupling a gap in r²SCAN+rVV10 is usually too narrow, so it needn't be nearer the real one than the gap without."], "caution": "The crystal's structure or ground state is in some doubt; see the notes after the results.", "structure": {"cell": {"a": 4.621, "b": 5.501, "c": 13.815}, "sites": [["Cs", "2a", 0, 0, 0], ["K", "2b", 0.5, 0, 0.2903], ["Tl", "2b", 0.5, 0, 0.5866], ["Sb", "2a", 0, 0, 0.7215]], "relaxed_in": "r²SCAN+rVV10", "starting_structure": "a calculated one from the Alexandria database"}, "values": {"mean_charges_e": {"Cs": 0.67, "K": 0.76, "Tl": -0.31, "Sb": -1.13}, "mean_basin_volumes_Å3": {"Cs": 44.2, "K": 26.9, "Tl": 46.1, "Sb": 58.3}}, "ground_state": {"method": "r²SCAN+rVV10", "program": "our DFT code", "energy_above_hull_meV_per_atom": 53, "magnetic_order": "none"}, "notes_on_the_results": {"notes": ["The remaining notes are on the crystal's structure and ground state.", "In r²SCAN+rVV10, a gap as narrow as this crystal's is often half the real one, or less."]}, "run_times": {"this_property": ["Our DFT code, r²SCAN+rVV10 single point with Bader charges (4 atoms, 216 k-points): 23 s on 4 vCPUs (Intel Xeon)."]}}